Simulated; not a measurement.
{"title": "Electromigration: the electrons' wind on Al as it jumps into a vacancy of ZrAl", "method": "Plane-wave PAW DFT, at 570 eV with a Fermi–Dirac smearing of 0.1 eV and no spin–orbit coupling, in a cell of 96 sites at the cold lattice. r²SCAN relaxed this named jump's ends, from shaken starts, and its path, by a nudged elastic band of five images that also tried three routes to the side, and searched its start and top for lower electronic states. Other routes through the crystal weren't searched here. On a spline through that band, and with no further relaxation, 21 images (half of them by symmetry) gave self-consistent Hamiltonians on 4×4×4 k-points, which the program projected on s, p and d orbitals on 2×2×2. The highest energy is that of a parabola through the top three. The wind is from our own script, and not from that program. It sets each Hamiltonian into the infinite crystal, solves for the scattered waves at the Fermi level (broadened by 0.06 eV) to all orders, fills them as a current would with one relaxation time for all, in both spins, and sums their work on the atom and its yielding neighbours. Between images it interpolates the Hamiltonians by a cubic, and takes more points of that wherever the force peaks. PBEsol and RPBE take the same path, scaled to each one's own volume of the crystal, and start from the same spin state. This is a jump in the bulk, whereas atoms in a thin line mostly move along its boundaries and faces.", "our tests": "From cells of 64 sites to ones of 108 or 125, r²SCAN's K changed by 1 to 11% for the own atoms of Al, Cu and Mo, by 9 µΩ·cm (over half of a value near zero) for Rh's, and by 40% for Ni in NiAl. From about 100 sites to twice as many, it changed by 7% for that jump and by 4% for one of Al in CuAl2. Twice as many images changed it by 2% or less for Mn in Cu and Nb in Al3Nb, by 3 and 12 µΩ·cm (17% and nearly all, of values near zero) for Ir in IrAl and Rh in RhSi, and by 6 to 48% for Co in Cu, Rh, Ir, W and Co2Si, whose electronic state seems to switch on the way. A band of 11 images changed it by at most 5% in five crooked jumps, and twice the broadening raised Mo's by 11%. On unrelaxed jumps in PBEsol, a rough second route through the program's own linear response gave the force at the top within about 15% in Cu and Al and 35% in Mo. The single relaxation time is untested, and matters most where electrons and holes nearly cancel.", "lab check": "This method missed its lab check. Against 14 firmly measured effective charges times resistivities, nearly all in noble or simple metals, the main method had the wrong sign in 1 (sodium, whose cold cell distorted), and erred by a factor of 1.7 on average, with a wrong sign counted as tenfold. Against 14 less certain ones it had the wrong sign in 4, and the factor was 3.3. In transition metals its sign was wrong in 3 of 4. Most measurements include the direct force, and laboratories differ severalfold. We found none for Ru, Mo, Rh, Ir, W or a compound.", "host": {"formula": "ZrAl", "structure": "CrB type", "space group": "Cmcm (63)", "a, b and c in r²SCAN, Å": [3.37, 10.904, 4.275]}, "jump": {"sites": "from the Al site to another", "length, Å": 4.27, "in units of a, b and c": [0.0, 0.0, 1.0], "its path, in r²SCAN": "With its copies this jump leads only along chains. The path bends 1.2 Å off the straight line."}, "result": {"about": "K is the current's work over the whole jump, divided by the jump's length, the charge e and the current density. It's negative where the atom is pushed along the electrons' flow, towards the anode, and K over the metal's resistivity is the wind's part of this jump's effective charge Z*. The field's direct force isn't in it. An element's measured Z* combines all the jumps that carry it through the crystal, and a solute's also has the flow of vacancies around it.", "the wind's coefficient K, in µΩ·cm, for a current along the jump": {"r²SCAN": -43, "PBEsol": -16, "RPBE": -26}, "K with the Fermi level 0.05 eV lower and higher, in r²SCAN": [-46, -39], "direction": "The direction is uncertain, as a value lies within 20 µΩ·cm of zero or changes sign with the Fermi level. K's real sign may be the opposite, since this method often had the wrong sign against the few, uncertain measurements in transition metals. This record's doubts may reach the sign too.", "the size of its mean force at 10 MA/cm², in r²SCAN, eV/µm": 0.043, "the highest energy over the start, with no current, eV": {"r²SCAN": 4.8, "PBEsol": 4.69, "RPBE": 4.45}, "rates": {"about": "The common logarithm of (kT/h) exp(−E/kT), per second, for this jump once the vacancy is there, with the highest energy as E. The prefactor is assumed, so it may be a power of ten or two off. In our tests, larger cells changed such barriers by up to 7%, or by up to about 2.5 powers of ten at 105 °C.", "105 °C": {"r²SCAN": -51.1, "PBEsol": -49.6, "RPBE": -46.4}, "400 °C": {"r²SCAN": -22.8, "PBEsol": -22.0, "RPBE": -20.2}}}, "along the path, in r²SCAN": {"the atom's progress along the jump at each image, Å": [0.03, 0.08, 0.15, 0.28, 0.47, 0.71, 0.99, 1.28, 1.57, 1.86, 2.14, 2.42, 2.71, 2.99, 3.28, 3.56, 3.81, 4.0, 4.12, 4.2, 4.25], "energy at each image, eV": [0.0, 0.18, 0.6, 1.2, 2.01, 2.93, 3.76, 4.34, 4.68, 4.79, 4.8, 4.79, 4.68, 4.34, 3.76, 2.93, 2.01, 1.2, 0.6, 0.18, 0.0], "K in each stretch between images, µΩ·cm (none where the atom advances under 0.08 Å, though the work there counts in the whole)": [null, null, 9, -42, -47, 142, -79, -99, -145, -151, -151, -145, -99, -79, 142, -47, -42, 9, null, null], "its nearest atoms in r²SCAN, Å": {"at the start": ["1 Al at 2.62", "1 Al at 2.66", "2 Zr at 2.90", "2 Zr at 2.91", "1 Zr at 2.92", "2 Zr at 3.03"], "at the top": ["1 Al at 2.38", "1 Zr at 2.70", "2 Zr at 2.85"]}, "the whole defect's resistivity, µΩ·cm per at.%": {"by our script, with Ziman's formula, along the jump": {"at the start": 34.3, "at the middle image": 90.9}, "at the start, as a mean over directions": {"by that formula": 29.9, "by the program's own solver, in r²SCAN": 27.4}}}, "doubts": ["Some of these results are doubtful; see the notes after them."], "series": ["The electrons' wind on the host atoms in conductors for wiring"], "structures, in r²SCAN": {"crystal": {"primitive vectors, Å": [[3.3703, 0.0, 0.0], [0.0, 0.0, 4.2747], [1.6852, -5.4522, 0.0]], "atoms, Å": ["Zr 3.3703 -1.7376 3.206", "Zr 1.6852 -3.7146 1.0687", "Al 3.3703 -4.6778 3.206", "Al 1.6852 -0.7744 1.0687"], "supercell, in primitive vectors": [[3, -2, 0], [3, 2, 0], [-1, -2, 2]]}, "the jump's two sites, Å": [[3.3703, -4.6778, 3.206], [3.3703, -4.6778, 7.4807]], "the atom and its nearest at the start, from its first site": ["Al 0.001 -0.001 0.026", "Al 0 -1.526 2.159", "Al 0 -1.553 -2.134", "Zr -1.669 0.966 -2.144", "Zr 1.67 0.966 -2.145", "Zr -1.656 0.936 2.227", "Zr 1.656 0.937 2.228", "Zr 0 2.922 0.021", "Zr 1.674 -2.524 0.003", "Zr -1.675 -2.523 0.004", "Al 3.302 0.002 0.026", "Al -3.302 0.002 0.026", "Al 3.371 -1.553 2.146", "Al 3.356 -1.54 -2.128", "Al -3.372 -1.552 2.145", "Al -3.357 -1.541 -2.128", "Al 0 -0.013 -4.274", "Zr 3.369 2.938 -0.006", "Zr -3.37 2.937 -0.006", "Al 1.692 3.899 2.134", "Al -1.693 3.899 2.135"], "the atom and its nearest at the top, from its first site": ["Al 0.402 -1.183 2.142", "Al -1.529 -2.573 2.137", "Zr 1.803 1.126 2.137", "Zr 1.644 -2.569 4.301", "Zr 1.642 -2.565 -0.024", "Al 3.268 -1.511 2.138", "Zr -1.713 0.822 2.137", "Zr 0.134 -4.601 2.138", "Zr -1.712 -2.411 4.703", "Zr -1.713 -2.413 -0.429", "Al 3.386 -0.006 4.263", "Al 3.386 -0.006 0.013", "Al -3.726 -1.52 2.137", "Al 0.182 -1.504 6.484", "Al 0.18 -1.504 -2.21", "Zr 3.356 -4.485 2.138", "Al -3.474 -0.024 4.303", "Al -3.474 -0.025 -0.028", "Zr 0.014 2.93 4.227", "Zr 0.013 2.931 0.046"]}, "notes_on_the_results": {"doubts": ["The search found moments, which the wind's runs have, but the path was relaxed without them.", "Another atom moves 1.8 Å from its site on the way."]}, "run_times": ["r²SCAN relaxation of the perfect crystal (4 atoms): 30 s on 8 vCPUs (AMD EPYC).", "r²SCAN relaxations and nudged elastic band in the DFT code (95 atoms): 11,190 s on 16 vCPUs (Intel Xeon 6975P-C).", "r²SCAN single points along a jump, with their models in local orbitals, in the DFT code (95 atoms): 9,978 s on 32 vCPUs (Intel Xeon).", "PBEsol stresses of the perfect crystal, for its volume, in the DFT code (4 atoms): 72 s on 8 vCPUs (AMD EPYC).", "PBEsol single points along a jump, with their models in local orbitals, in the DFT code (95 atoms): 3,461 s on 32 vCPUs (Intel Xeon).", "RPBE stresses of the perfect crystal, for its volume, in the DFT code (4 atoms): 73 s on 8 vCPUs (AMD EPYC).", "RPBE single points along a jump, with their models in local orbitals, in the DFT code (95 atoms): 3,188 s on 32 vCPUs (AMD EPYC).", "r²SCAN residual resistivity in the DFT code, in which at least one calculation stopped for want of memory: 1,019 s on 16 vCPUs (Intel Xeon).", "r²SCAN residual resistivity in the DFT code (95 atoms): 33 s on one H100."]}